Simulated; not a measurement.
{"property": "how strain changes a hop's barrier", "host": "zinc-blende ZnTe", "formula": "ZnTe", "defect": "As on a site of Te paired with a vacancy of Te", "symbol": "As_Te–v_Te", "method": "Plane-wave PAW DFT, in a supercell of 256 sites with one k-point away from Γ, Gaussian smearing of 0.01 eV and no symmetry, at 0 K and without vibrations, dispersion or spin–orbit coupling. The starts are the lowest form and the highest saddle of the lowest path for long-range travel that a search with elastic bands had found in r²SCAN, without strain and with an older build. That path keeps the vacancy within 6.0 Å of the guest. r²SCAN relaxed the atoms to 0.005 eV/Å without strain, and to 0.01 at each strain of the series. The saddle, to twice those forces, came from a minimum-mode search that tested its curvature and order once but not its ends, and was mostly followed by relaxations across that mode and our own Newton steps along it. HSE06 and PBEsol each moved the atoms again, without strain. Each method has its own lattice and elastic constants, and its cutoff's middle is 450 eV in r²SCAN, 390 eV in HSE06 and 390 eV in PBEsol. Each relaxed cell was searched for lower electronic states. A strained one starts from the unstrained structure and magnetic order, so another form may come lower under strain. Dipoles come from the stress less the perfect supercell's, averaged over the defect's own symmetry. Charged formation energies have Kumagai and Oba's correction, with r²SCAN's static permittivity and its slope in the strain. Their dipoles take the band edge's own slope, in place of the program's estimated offset. A barrier is a plain difference of energies.", "known_error": "This kind missed its check against measurements. The main methods missed five measured migration volumes, all small, by 93% of their mean size on average. Only one was in a host with a gap, germanium, where r²SCAN has the right sign but over twice the size. No saddle's anisotropy was checked. A migration volume can depend on the supercell's size, mostly in oxides and Ge. In r²SCAN a larger supercell changed 13 of 77 migration volumes by over 10% and 0.5 Å³, with a median of 19% among those. Ten of them were among the 32 in oxides, and two among the five in Ge.", "definitions": "Strain and stress are positive in tension. The conventional cell's a lies along x and its b in the plane of x and y, and tensors are listed as xx, yy, zz, yz, xz and xy. The elastic dipole is minus the formation energy's slope in the strain, with the atoms' chemical potentials fixed. The relaxation volume is that energy's slope in the pressure, where 1 Å³ is 6.24 meV/GPa. It's the crystal's change of volume at a fixed number of sites. An atom's listed neighbours are only its nearest, and may leave out bonds that are over about a tenth longer. So these volumes and the series leave out the new site that a vacancy's atom may take elsewhere, which its formation volume and enthalpy would include. A charged defect's values depend on where its electrons go, and have the Fermi level tied to the valence band's top unless they name the conduction band. Where a strain splits either edge, dipoles and slopes take its mean. The barrier is the saddle's energy over the lowest form's, which needn't lie beside it, and leaves out the defect's formation. The migration dipole is the saddle's less the mean over the lowest form's orientations, and a positive migration volume means that pressure raises the barrier. Under biaxial strain the crystal is a film on the named plane with a free face, and under uniaxial stress a bar along the named direction with free sides, both by linear elasticity. Slopes are for the printed orientation under each equivalent plane or direction. The series takes at each sign the one that lowers the energy most, as if the defect could turn, and does so for the form and the saddle separately, so it gives the easiest copy of this hop, which needn't be enough for long-range travel. The barrier's slopes hold only while a strain splits the lowest form's orientations by less than kT.", "notes": ["This charge needn't be the stable one at a given Fermi level."], "host_crystal": {"space_group": "F-43m", "a_b_c_Å": {"r²SCAN": [6.114, 6.114, 6.114], "HSE06": [6.146, 6.146, 6.146], "PBEsol": [6.066, 6.066, 6.066]}, "volume_per_atom_Å3": {"r²SCAN": 28.57, "HSE06": 29.02, "PBEsol": 27.9}, "bulk_modulus_GPa": {"r²SCAN": 50, "HSE06": 48, "PBEsol": 50}, "elastic_constants_in_r²SCAN_GPa": {"C11": 72, "C12": 39, "C44": 34}, "band_gap_eV": {"r²SCAN": 1.8, "HSE06": 2.16, "PBEsol": 1.24}, "gap_under_pressure_meV_per_GPa": {"r²SCAN": 101.0, "HSE06": 109.3, "PBEsol": 94.1}}, "lowest_form": {"charge": 1, "net_spin_μB": 0, "structure_in_r²SCAN": {"point_group_within_0.04_Å": "m", "in_words": "One As has 4 Zn at 2.35 to 2.42 Å, and lies on a site of Te, which in the perfect crystal has 4 neighbours at a mean 2.65 Å. A site of Te, which in the perfect crystal has 4 neighbours at a mean 2.65 Å, is empty, with 4 Zn at 3.30 to 3.31 Å from its middle. The host's other largest moves are Zn by 0.69 Å, Zn by 0.65 Å, Zn by 0.65 Å and Zn by 0.65 Å.", "nearest_atoms_Å": ["As -1.55 -1.55 -0.02", "Zn -0.45 -0.45 1.73", "Zn -0.12 -2.97 -1.33", "Zn -2.97 -0.12 -1.33", "Zn -2.94 -2.94 1.40", "Zn -0.37 3.43 -1.89", "Zn 3.46 3.46 1.93", "Zn 3.43 -0.37 -1.89"]}, "Bader_charges_and_volumes_in_r²SCAN": "As -0.77 e and 32.0 Å³; the perfect host's Te -0.61 e and 40.1 Å³; the perfect host's Zn +0.61 e and 17.0 Å³", "elastic_dipole_eV": {"r²SCAN": [3.7, 3.7, 3.5, 0.1, 0.1, 0.3], "HSE06": [4.0, 4.0, 3.7, 0.1, 0.1, 0.3], "PBEsol": [4.0, 4.0, 3.9, 0.1, 0.1, 0.2]}, "relaxation_volume_Å3": {"r²SCAN": 11.7, "HSE06": 13.1, "PBEsol": 12.7}, "relaxation_volume_with_the_Fermi_level_at_the_conduction_band_Å3": {"r²SCAN": 27.9, "HSE06": 30.6, "PBEsol": 27.7}}, "saddle": {"charge": 1, "net_spin_μB": 0, "structure_in_r²SCAN": {"point_group_within_0.04_Å": "mm2", "in_words": "One As lies between the sites, with 1 Zn at 2.35 Å and 4 Zn at 2.72 Å. A site of Te, which in the perfect crystal has 4 neighbours at a mean 2.65 Å, is empty, with 2 Zn at 2.51 Å, 1 Zn at 2.77 Å and 1 Zn at 3.29 Å from its middle. A second has the same distances. The host's other largest moves are Zn by 0.65 Å, Zn by 0.65 Å, Zn by 0.53 Å and Zn by 0.53 Å.", "nearest_atoms_Å": ["As 0.00 0.00 -0.41", "Zn 0.00 0.00 1.94", "Zn 0.17 -2.55 -1.33", "Zn 2.55 -0.17 -1.33", "Zn -2.55 0.17 -1.33", "Zn -0.17 2.55 -1.33", "Zn -3.41 -3.41 2.14", "Zn 3.41 3.41 2.14"]}, "Bader_charges_and_volumes_in_r²SCAN": "As -0.88 e and 34.5 Å³", "elastic_dipole_eV": {"r²SCAN": [-5.5, -5.5, 6.3, 0.0, 0.0, 0.6], "HSE06": [-5.1, -5.1, 6.3, 0.0, 0.0, 0.6], "PBEsol": [-5.4, -5.4, 5.6, 0.0, 0.0, 0.5]}, "relaxation_volume_Å3": {"r²SCAN": -5.0, "HSE06": -4.4, "PBEsol": -5.5}, "relaxation_volume_with_the_Fermi_level_at_the_conduction_band_Å3": {"r²SCAN": 11.2, "HSE06": 13.1, "PBEsol": 9.5}}, "hop": {"largest_moves_between_its_ends": "As by (3.1, 3.1, 0.0) Å, Zn by (0.9, 0.9, 0.0) Å and Zn by (0.5, -0.4, 0.6) Å", "barrier_eV": {"r²SCAN": 2.18, "HSE06": 2.13, "PBEsol": 1.93}, "migration_dipole_eV": {"r²SCAN": [-9.1, -9.1, 2.6, 0.0, 0.0, 0.6], "HSE06": [-9.0, -9.0, 2.5, 0.0, 0.0, 0.6], "PBEsol": [-9.4, -9.4, 1.6, 0.0, 0.0, 0.5]}, "migration_volume_Å3": {"r²SCAN": -16.7, "HSE06": -17.5, "PBEsol": -18.2}, "slopes_of_the_barrier": {"meV_per_%_of_biaxial_strain": {"(0 0 1)": {"r²SCAN": 211, "HSE06": 207, "PBEsol": 206}, "(0 1 0), (1 0 0)": {"r²SCAN": -34, "HSE06": -31, "PBEsol": -27}}, "meV_per_%_of_strain_under_uniaxial_stress": {"[1 1 0]": {"r²SCAN": 99, "HSE06": 95, "PBEsol": 96}, "[1 -1 0]": {"r²SCAN": 110, "HSE06": 108, "PBEsol": 107}, "[1 0 -1], [0 1 1], [0 1 -1], [1 0 1]": {"r²SCAN": -17, "HSE06": -15, "PBEsol": -13}}}, "classical_rates_with_an_assumed_prefactor_of_1e13_per_s": {"at_400_°C": {"log10_of_hops_per_s": {"r²SCAN": -3.3, "HSE06": -2.9, "PBEsol": -1.4}, "factor_at_1_GPa_of_pressure": {"r²SCAN": 6.0, "HSE06": 6.6, "PBEsol": 7.1}, "range_of_the_methods_in_decades": 1.9}}}, "agreement_of_the_methods": "Each of the defect's volumes and slopes has 3 methods. Of the 10 that aren't close to zero, they agree on every sign, and their range is a median 10% of the largest size.", "series_in_r²SCAN": {"hydrostatic_pressure": {"volume_change_%": [-1.5, 0.0, 1.5], "pressure_GPa": [0.77, 0.0, -0.72], "lowest_form": {"mean_distance_from_As_to_its_4_nearest_Zn_Å": [2.383, 2.393, 2.403], "mean_distance_from_an_empty_site_of_Te_to_its_neighbours_Å": [3.265, 3.302, 3.336]}, "saddle": {"mean_distance_from_As_to_its_1_nearest_Zn_Å": [2.34, 2.347, 2.354], "mean_distance_from_an_empty_site_of_Te_to_its_neighbours_Å": [2.745, 2.771, 2.797]}, "barrier_eV": [2.096, 2.178, 2.252]}, "biaxial_strain_on_(0 0 1)_unless_another_is_named": {"strain_%": [-2.0, -1.0, 0.0, 1.0, 2.0], "stress_GPa": [-1.47, -0.71, 0.0, 0.66, 1.27], "volume_change_per_unit_strain": 0.91, "lowest_form": {"plane": ["(0 1 0)", "(0 1 0)", null, "(0 0 1)", "(0 0 1)"], "mean_distance_from_As_to_its_4_nearest_Zn_Å": [2.379, 2.386, 2.393, 2.397, 2.402], "mean_distance_from_an_empty_site_of_Te_to_its_neighbours_Å": [3.261, 3.281, 3.302, 3.326, 3.35]}, "saddle": {"plane": ["(0 0 1)", "(0 0 1)", null, "(0 1 0)", "(0 1 0)"], "mean_distance_from_As_to_its_1_nearest_Zn_Å": [2.352, 2.35, 2.347, 2.354, 2.359], "mean_distance_from_an_empty_site_of_Te_to_its_neighbours_Å": [2.737, 2.754, 2.771, 2.787, 2.808]}, "barrier_eV": [1.749, 1.966, 2.178, 2.144, 2.103]}, "uniaxial_stress_along_[1 1 0]_unless_another_is_named": {"strain_%": [-1.0, 0.0, 1.0], "stress_GPa": [-0.69, 0.0, 0.66], "volume_change_per_unit_strain": 0.45, "lowest_form": {"direction": ["[1 0 -1]", null, "[1 1 0]"], "mean_distance_from_As_to_its_4_nearest_Zn_Å": [2.389, 2.393, 2.394], "mean_distance_from_an_empty_site_of_Te_to_its_neighbours_Å": [3.292, 3.302, 3.314]}, "saddle": {"direction": ["[1 -1 0]", null, "[1 0 -1]"], "mean_distance_from_As_to_its_1_nearest_Zn_Å": [2.348, 2.347, 2.351], "mean_distance_from_an_empty_site_of_Te_to_its_neighbours_Å": [2.765, 2.771, 2.779]}, "barrier_eV": [2.068, 2.178, 2.165]}}, "run_times": ["r²SCAN relaxation and search for lower states of the perfect supercell, in the DFT code (256 atoms): 494 s on 32 vCPUs (AMD EPYC).", "r²SCAN relaxation and search for lower states, in the DFT code (255 atoms): 790 s on 32 vCPUs (AMD EPYC 9755).", "r²SCAN relaxations and searches for lower states under strain of the perfect supercell, in the DFT code, 6 runs (256 atoms): 1,006 to 2,135 s each on 32 vCPUs (AMD EPYC 9755, Intel Xeon 6975P-C).", "r²SCAN relaxations and searches for lower states under strain, in the DFT code (255 atoms): 10,790 s on 32 vCPUs (Intel Xeon Platinum 8259CL).", "r²SCAN saddle search and search for lower states, in the DFT code (255 atoms): 3,611 s on 32 vCPUs (AMD EPYC 9755).", "r²SCAN saddle searches and searches for lower states under strain, in the DFT code (255 atoms): 5,374 s on 32 vCPUs (AMD EPYC 9755).", "HSE06 relaxation and search for lower states of the perfect supercell, in the DFT code (256 atoms): 110 s on one H100.", "HSE06 relaxation and search for lower states, in the DFT code (255 atoms): 132 s on one H100.", "HSE06 saddle search and search for lower states, in the DFT code (255 atoms): 142 s on one H100.", "PBEsol relaxation and search for lower states of the perfect supercell, in the DFT code (256 atoms): 418 s on 32 vCPUs (AMD EPYC 9755).", "PBEsol relaxation and search for lower states, in the DFT code (255 atoms): 578 s on 32 vCPUs (AMD EPYC 9755).", "PBEsol saddle search and search for lower states, in the DFT code (255 atoms): 712 s on 32 vCPUs (Intel Xeon Platinum 8488C)."]}